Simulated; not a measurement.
{"formula": "Ca3Co2O7", "space_group": "Cc", "property": "band gap", "method": {"name": "HSE06, without phonons or spin–orbit coupling", "program": "dft", "known_error": "In our tests on 44 magnetic insulators of 3d metals, HSE06 missed the measured gap, mostly an edge of absorption, by 0.7 eV on average, and was usually too wide."}, "notes": ["Whether the gap is direct is judged in the zone of the magnetic cell, which is twice as large as the crystal's primitive cell and folds its bands.", "The remaining notes are on the crystal's structure and ground state.", "r²SCAN+U can choose the wrong magnetic order, or give one to a crystal that really has none."], "values": {"band_gap_eV": 1.34, "gap_type": "direct", "least_direct_gap_eV": 1.34, "sizes_of_the_largest_moments_within_atomic_spheres_μB": {"Co": 2.34, "O": 0.14}}, "structure": {"cell": {"a": 19.335, "b": 5.202, "c": 5.311, "beta": 89.87}, "sites": [["Ca", "4a", 0, 0.2483, 0], ["Ca", "4a", 0.127, 0.2534, 0.4961], ["Ca", "4a", 0.309, 0.2537, 0.5809], ["Co", "4a", 0.2142, 0.2494, 0.0355], ["Co", "4a", 0.4098, 0.2504, 0.034], ["O", "4a", 0.0092, 0.2093, 0.5355], ["O", "4a", 0.1175, 0.2941, 0.0374], ["O", "4a", 0.2012, 0.0376, 0.7432], ["O", "4a", 0.2278, 0.4597, 0.3319], ["O", "4a", 0.3094, 0.1836, 0.022], ["O", "4a", 0.3976, 0.4699, 0.3555], ["O", "4a", 0.4196, 0.0201, 0.7363]], "relaxed_in": "r²SCAN+U (U = 2.3 eV on Co)", "starting_structure": "a calculated one from the Materials Project"}, "ground_state": {"method": "r²SCAN+U", "program": "dft", "energy_above_hull_meV_per_atom": 83, "band_gap_eV": 0.68, "magnetic_order": "antiferromagnetic"}, "run_times": {"this_property": ["HSE06 single point with band energies (48 atoms, 12 k-points, bands at 7 k-points, spin-polarised): 2.5 min on 32 vCPUs (AMD EPYC)."]}}